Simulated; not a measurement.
{"formula": "TiVF6", "space_group": "Fm-3m", "property": "surface energy and band edges", "of": {"face": "(2 1 0)", "termination": "F (out of TiVF4), with half a plane of F at 0.84 Å, TiVF3 (out of TiVF4) at 1.70 Å and 2 F at 2.56 Å beneath it as cut"}, "method": {"name": "r²SCAN+U (U = 1.4 eV on Ti and 1 eV on V) on a slab, with HSE06 for the band edges that are marked so", "program": "dft", "known_error": "Magnets with a gap are untested, and on ten faces of other crystals ionisation energies were on average 0.8 eV too low in r²SCAN and 0.4 eV off in HSE06, and up to 1.7 and 1.1 too low. No slab in those tests had a U."}, "notes": ["The slab was started in the crystal's magnetic order, and no other was tried at the face.", "The moments are sizes, for each element's outermost atoms, however deep those lie. Each is within a sphere whose radius is about 0.4 of its atom's shortest bond, so a change in that bond at the face changes the value by that alone.", "The cut isn't flat, but goes round some atoms.", "The cut breaks 8.8 V–F (2.03 Å) bonds per nm², for the two new faces together.", "With a U, the d or f electrons at a face may have several states, and no other was sought.", "The slab is bare and stoichiometric. A learned potential (PET-OMat) chose its cut and starting positions, from which r²SCAN+U relaxed it, with its middle held. A reconstruction may have been missed.", "The remaining notes are on the crystal's structure and ground state.", "In our tests on five chlorides and bromides, the gap in r²SCAN with a U was up to 1.5 eV too narrow. We have tested no fluoride, whose gap may be several eV too narrow.", "r²SCAN+U can choose the wrong magnetic order, or give one to a crystal that really has none."], "caution": "Some of these results are doubtful; see the notes after them.", "structure": {"cell": {"a": 7.827}, "sites": [["Ti", "4a", 0, 0, 0], ["V", "4b", 0.5, 0.5, 0.5], ["F", "24e", 0.2411, 0, 0]], "relaxed_in": "r²SCAN+U (U = 1.4 eV on Ti and 1 eV on V)", "starting_structure": "a guess, made by putting other elements into another crystal's structure, and relaxing or resizing it with learned potentials", "slab": {"atoms": 72, "thickness_A": 15.8, "surface_cell": {"a": 7.83, "b": 9.59, "gamma": 114.1}}}, "values": {"surface_energy_J_per_m2": 0.72, "ionisation_energy_eV": 5.45, "electron_affinity_eV": 4.71, "ionisation_energy_hse06_eV": 5.86, "electron_affinity_hse06_eV": 4.5, "gap_at_face_eV": 0.74, "tensile_surface_stress_averaged_over_directions_N_per_m": -0.2, "outer_atoms_move_out_from_slab_middle_A": {"F": -0.03}, "moment_within_spheres_of_topmost_atoms_μB": {"V": 2.13}, "their_moment_within_spheres_in_the_crystal_μB": {"V": 2.09}}, "ground_state": {"method": "r²SCAN+U", "program": "dft", "energy_above_hull_meV_per_atom": 0, "magnetic_order": "ferromagnetic", "kind_of_order_is_decided_in_this_method": false}, "notes_on_the_results": {"notes": ["The surface stress isn't converged with thickness: a thinner slab gives 0.1 N/m.", "The remaining notes are on the crystal's structure and ground state.", "The magnetic order is undecided, since the lowest states are too close to rank with confidence."]}, "run_times": {"this_property": ["The learned potential PET-OMat, first guess at the structure, which DFT may not use (8 atoms): 11 s on 4 vCPUs (AMD EPYC).", "The learned potential PET-OMat, screening and relaxations of candidate slabs, 3 runs (at most 96 atoms): from 2.3 min (1 face) to 8.6 min (8 faces) on 16 vCPUs (AMD EPYC), summing to 13 min.", "r²SCAN+U relaxation in a fixed cell, 6 runs (spin-polarised, cell with vacuum): from 11 s (24 atoms, 16 k-points, 4 steps) to 2.0 min (72 atoms, 9 k-points, 7 steps) on 16 vCPUs (AMD EPYC), summing to 5.7 min.", "r²SCAN+U single point, 7 runs (spin-polarised, cell with vacuum): from 17 s (24 atoms, 36 k-points) to 1.7 min (72 atoms, 16 k-points) on 16 vCPUs (AMD EPYC), summing to 5.2 min.", "r²SCAN+U single point, 5 runs (spin-polarised): from 18 s (8 atoms, 320 k-points) to 60 s (32 atoms, 9 k-points, cell with vacuum) on 4 vCPUs (AMD EPYC), summing to 2.7 min.", "r²SCAN+U single point with band energies, 3 runs (spin-polarised, cell with vacuum): from 48 s (40 atoms, 36 k-points, bands at 17 k-points) to 2.8 min (48 atoms, 24 k-points, bands at 22 k-points) on 16 vCPUs, summing to 6.2 min.", "r²SCAN+U single point with band energies, 2 runs (8 atoms, bands at 1 k-point, spin-polarised): 8 s (4×4×4 k-mesh) and 10 s (6×6×6 k-mesh) on 4 vCPUs (AMD EPYC).", "HSE06 single point (8 atoms, 4×4×4 k-mesh, spin-polarised): 11 s on 16 vCPUs (AMD EPYC).", "HSE06 single point, 3 runs (9 k-points, spin-polarised, cell with vacuum): from 68 s (24 atoms) to 5.1 min (48 atoms) on 16 vCPUs (AMD EPYC), summing to 8.3 min.", "Together these used 11 vCPU-hours.", "These runs were for 3 cuts of its faces together."]}}